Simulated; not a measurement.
{"formula": "Sr2SnO4", "space_group": "I4/mmm", "property": "refractive index and optical absorption", "method": {"name": "r²SCAN by independent particles, moved to HSE06's gap, without excitons, local fields, phonons or spin–orbit coupling", "program": "dft", "known_error": "In our tests on 54 crystals with direct gaps over 1.2 eV, it missed the refractive index measured below the gap by 3% on average, while Abbe numbers were about a quarter too high, and absorption near the edge was often only half the measured."}, "notes": ["The remaining notes are on the crystal's structure and ground state.", "The gap in r²SCAN is typically 20 to 30% too narrow, by our tests."], "values": {"refractive_index_at_long_wavelengths": 1.85, "electronic_permittivity": 3.44, "refractive_index_at_589_nm": 1.88, "refractive_index_at_589_nm_by_polarisation": {"across c": 1.87, "along c": 1.9}, "birefringence_at_long_wavelengths": 0.029, "birefringence_at_589_nm": 0.03, "abbe_number": 41, "onset_of_direct_absorption_at_1_per_μm_eV": 4.93, "onset_above_band_gap_eV": 0.42, "onset_of_direct_absorption_at_10_per_μm_eV": 5.79, "direct_absorption_at_589_nm_per_μm": 0, "efficiency_of_an_ideal_solar_cell_0.5_μm_thick_by_direct_absorption_percent": 0.0}, "structure": {"cell": {"a": 4.057, "c": 12.623}, "sites": [["Sr", "4e", 0, 0, 0.3537], ["Sn", "2a", 0, 0, 0], ["O", "4c", 0, 0.5, 0], ["O", "4e", 0, 0, 0.1633]], "relaxed_in": "r²SCAN", "starting_structure": "a calculated one from the Materials Project"}, "ground_state": {"method": "r²SCAN", "program": "dft", "energy_above_hull_meV_per_atom": 6, "magnetic_order": "none"}, "notes_on_the_results": {"notes": ["Every transition is moved up by 0.93 eV, which makes the least direct gap 4.89 eV, as in HSE06. The band gap in HSE06 is 4.51 eV, and without phonons nothing is absorbed between the two.", "The transition across r²SCAN's least direct gap, at Γ, is allowed: its Kane energy 2|p|²/m is 2.9 eV, as a mean over polarisations (4.3 across c and 0.00 along c). That is summed over the 2 transitions within about 0.03 eV of the lowest.", "Some polarisation reaches 1 per μm at 4.91 eV, and at 5.18 eV all of them do, a spread of 0.27 eV. By axis, it is first reached at 4.91 eV across c and 5.18 eV along c.", "Up to 12 eV, the mean ε₂, smoothed, has peaks of 4.3 at 7.9 eV and 4.5 at 9.8 eV.", "The onsets share the error of HSE06's gap. In our tests on crystals other than halides to which it gave 4 to 6 eV, HSE06 missed 14 measured band gaps by 0.4 eV on average, nearly always too narrow, and 28 edges of absorption by as much, either way.", "The remaining notes are on the crystal's structure and ground state.", "The crystal lies 6 meV per atom above another structure of this formula, one from the Materials Project in space group P4_2/ncm."]}, "run_times": {"this_property": ["HSE06 single point with band energies (7 atoms, 75 k-points, bands at 2 k-points): 15 s on 16 vCPUs (AMD EPYC).", "r²SCAN single point with independent-particle optics, 2 runs (7 atoms, 147 k-points): 7 s (1 k-point for the optics, 24 empty bands) and 39 s (33 empty bands) on 4 vCPUs.", "Together these used 7.1 vCPU-minutes."]}}